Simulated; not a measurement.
{"formula": "Ni2Si", "space_group": "Pnma", "property": "pair of antisites", "of": {"defect": "Ni and Si on each other's sites", "charge": 0}, "method": {"name": "r²SCAN supercell, relaxed in a fixed cell", "program": "dft", "known_error": "It wasn't checked against measurement; in seven tests a larger cell changed it by up to 0.34 eV, and may change it by more where the two atoms aren't neighbours or leave their sites."}, "notes": ["Two nearby atoms of unlike elements, from among Ni and Si, were exchanged in a supercell of 72 atoms that repeats every 9.3 Å, and all atoms were relaxed in the fixed cell.", "An element's sites are numbered in the order in which the structure lists them."], "values": {"energy_to_exchange_two_nearby_atoms_eV": 2.48}, "structure": {"cell": {"a": 4.935, "b": 3.698, "c": 7.006}, "sites": [["Ni", "4c", 0.042, 0.25, 0.2058], ["Ni", "4c", 0.1707, 0.25, 0.56], ["Si", "4c", 0.2102, 0.25, 0.8857]], "relaxed_in": "r²SCAN", "starting_structure": "a measured one from the Crystallography Open Database"}, "ground_state": {"method": "r²SCAN", "program": "dft", "energy_above_hull_meV_per_atom": 0, "magnetic_order": "none"}, "notes_on_the_results": {"notes": ["The cheapest pair is Ni2–Si (2.30 Å), whose exchange takes 2.48 eV.", "The mean distance to the atoms that were nearest to each site goes from 2.40 to 2.45 Å with Si on Ni2's site and from 2.37 to 2.42 Å with Ni on Si's site.", "A learned potential (PET-OMat) gave DFT its first guesses, and found no other low minimum by pushing the atoms around this pair, leaving aside any in which it goes back. Also relaxed: Ni1–Si (2.32 Å), at the same energy; Ni1–Si (2.55 Å), 0.16 eV higher; Ni2–Si (2.29 Å), 0.28 eV higher; Ni1–Si (2.39 Å), 0.28 eV higher."]}, "run_times": {"this_property": ["The learned potential PET-OMat, relaxations of a supercell with an antisite pair (72 atoms, 5 defect positions): 23 s on 16 vCPUs (Intel Xeon).", "r²SCAN relaxation in a fixed cell, 6 runs (72 atoms, 24 k-points): from 7.1 min to 21 min (both of those: 4 steps) on 16 vCPUs, summing to 78 min.", "r²SCAN single point, 13 runs: from 51 s (12 atoms, 1,080 k-points) to 69 min (72 atoms, 180 k-points) on 16 vCPUs, summing to 4.7 h.", "r²SCAN single point (12 atoms, 144 k-points): 12 s on 4 vCPUs (AMD EPYC).", "Together these used 97 vCPU-hours.", "Its runs, timed or not, include those on the perfect crystal."]}}